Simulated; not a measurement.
{"formula": "HfTiFe2", "space_group": "Fm-3m", "property": "Bader charges", "method": {"name": "r²SCAN, with Bader's analysis of the density", "program": "our DFT code", "known_error": "In our tests on over 100 crystals, our DFT code's and VASP's mean charges of an element differed by 0.01 e in the median, and by about 0.3 e at most, in perchlorates, where our DFT code's match a calculation with all the electrons."}, "notes": ["A Bader charge is not an oxidation state: in a salt it's usually smaller, and in an alloy it also counts how the atoms share the space.", "Our own script averages the atoms' charges, and gives any maximum of the density on a bond between two like atoms of a non-metal or metalloid to those atoms.", "Electrons between the atoms, as in an electride, count as an atom's unless the density has a maximum there.", "The values leave out spin–orbit coupling.", "The remaining notes are on the crystal's structure and ground state.", "r²SCAN puts the magnetic metals Cr, Fe and Co too low in energy beside many of their compounds, so one that has been made can seem unstable, most of all where that element is among its competing phases."], "structure": {"cell": {"a": 6.071}, "sites": [["Hf", "4a", 0, 0, 0], ["Ti", "4b", 0.5, 0.5, 0.5], ["Fe", "8c", 0.25, 0.25, 0.25]], "relaxed_in": "r²SCAN", "starting_structure": "a calculated one from the Alexandria database"}, "values": {"mean_charges_e": {"Hf": 1.32, "Ti": 1.32, "Fe": -1.32}, "mean_basin_volumes_Å3": {"Hf": 13.1, "Ti": 9.8, "Fe": 16.5}}, "ground_state": {"method": "r²SCAN", "program": "our DFT code", "energy_above_hull_meV_per_atom": 72, "magnetic_order": "none"}, "run_times": {"this_property": ["Our DFT code, r²SCAN single point with Bader charges (4 atoms, 16×16×16 k-mesh): 9 s on 4 vCPUs (AMD EPYC)."]}}